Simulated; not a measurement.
{"formula": "LiPbRu2O8", "space_group": "C2/m", "property": "Bader charges", "method": {"name": "r²SCAN, with Bader's analysis of the density", "program": "our DFT code", "known_error": "In our tests on over 100 crystals, our DFT code's and VASP's mean charges of an element differed by 0.01 e in the median, and by about 0.3 e at most, in perchlorates, where our DFT code's match a calculation with all the electrons."}, "notes": ["Sites are numbered by element in the order of the structure's list, and are given only where an element's atoms differ by 0.05 e or more.", "A Bader charge is not an oxidation state: in a salt it's usually smaller, and in an alloy it also counts how the atoms share the space.", "Our own script averages the atoms' charges, and gives any maximum of the density on a bond between two like atoms of a non-metal or metalloid to those atoms.", "Electrons between the atoms, as in an electride, count as an atom's unless the density has a maximum there.", "The values leave out spin–orbit coupling.", "The remaining notes are on the crystal's structure and ground state.", "Without a U, r²SCAN can turn an insulating oxide or halide with moments into a metal.", "The magnetic orders were compared without spin–orbit coupling, which is strong on Ru, and can change which is lowest.", "r²SCAN can give a metal moments that are too large, or that the real one lacks, and can choose the wrong order."], "structure": {"cell": {"a": 8.59, "b": 5.871, "c": 7.191, "beta": 91.94}, "sites": [["Li", "2a", 0, 0, 0], ["Pb", "2c", 0, 0, 0.5], ["Ru", "4i", 0.3702, 0, 0.22], ["O", "4i", 0.2339, 0, 0.0408], ["O", "4i", 0.2855, 0, 0.4396], ["O", "8j", 0.0171, 0.2491, 0.7805]], "relaxed_in": "r²SCAN", "starting_structure": "a calculated one from the Alexandria database"}, "values": {"mean_charges_e": {"Li": 0.92, "Pb": 1.58, "Ru": 2.19, "O": -0.86}, "charges_of_unlike_sites_e": {"O1": -0.78, "O2": -0.85, "O3": -0.9}, "mean_basin_volumes_Å3": {"Li": 3.1, "Pb": 21.1, "Ru": 12.4, "O": 16.4}}, "ground_state": {"method": "r²SCAN", "program": "our DFT code", "energy_above_hull_meV_per_atom": 99, "magnetic_order": "ferromagnetic"}, "run_times": {"this_property": ["Our DFT code, r²SCAN single point with Bader charges (12 atoms, 576 k-points, spin-polarised): 19 s on 16 vCPUs (AMD EPYC)."]}}